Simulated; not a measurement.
{"formula": "GdRh2Si2", "space_group": "I4/mmm", "property": "Bader charges", "method": {"name": "r²SCAN, with Bader's analysis of the density", "program": "our DFT code", "known_error": "In our tests on over 100 crystals, our DFT code's and VASP's mean charges of an element differed by 0.01 e in the median, and by about 0.3 e at most, in perchlorates, where our DFT code's match a calculation with all the electrons."}, "notes": ["A Bader charge is not an oxidation state: in a salt it's usually smaller, and in an alloy it also counts how the atoms share the space.", "Our own script averages the atoms' charges, and gives any maximum of the density on a bond between two like atoms of a non-metal or metalloid to those atoms.", "Electrons between the atoms, as in an electride, count as an atom's unless the density has a maximum there.", "The remaining notes are on the crystal's structure and ground state.", "r²SCAN can choose the wrong magnetic order in a metal."], "structure": {"cell": {"a": 4.049, "c": 10.022}, "sites": [["Gd", "2a", 0, 0, 0], ["Rh", "4d", 0, 0.5, 0.25], ["Si", "4e", 0, 0, 0.3765]], "relaxed_in": "r²SCAN", "starting_structure": "a calculated one from the Materials Project"}, "values": {"mean_charges_e": {"Gd": 1.63, "Rh": -1.04, "Si": 0.22}, "mean_basin_volumes_Å3": {"Gd": 16.5, "Rh": 18.7, "Si": 14.1}}, "ground_state": {"method": "r²SCAN", "program": "our DFT code", "energy_above_hull_meV_per_atom": 0, "magnetic_order": "antiferromagnetic"}, "run_times": {"this_property": ["Our DFT code, r²SCAN single point with Bader charges (10 atoms, 576 k-points, spin-polarised): 33 s on 16 vCPUs (AMD EPYC)."]}}